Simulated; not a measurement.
{"formula": "MnWO4", "space_group": "P2/c", "property": "Bader charges", "method": {"name": "r²SCAN+U (U = 1.7 eV on Mn and 3 eV on W), with Bader's analysis of the density", "program": "our DFT code", "known_error": "In our tests on over 100 crystals, our DFT code's and VASP's mean charges of an element differed by 0.01 e in the median, and by about 0.3 e at most, in perchlorates, where our DFT code's match a calculation with all the electrons."}, "notes": ["Sites are numbered by element in the order of the structure's list, and are given only where an element's atoms differ by 0.05 e or more.", "A Bader charge is not an oxidation state: in a salt it's usually smaller, and in an alloy it also counts how the atoms share the space.", "Our own script averages the atoms' charges, and gives any maximum of the density on a bond between two like atoms of a non-metal or metalloid to those atoms.", "The values leave out spin–orbit coupling.", "The remaining notes are on the crystal's structure and ground state.", "In our tests on oxides of divalent Mn or Ni, the gap in r²SCAN with a U was mostly too narrow, by up to 1.8 eV.", "r²SCAN+U can choose the wrong magnetic order, or give one to a crystal that really has none."], "caution": "The crystal's structure or ground state is in some doubt; see the notes after the results.", "values": {"mean_charges_e": {"Mn": 1.63, "W": 3.16, "O": -1.2}, "charges_of_unlike_sites_e": {"O1": -1.16, "O2": -1.24}, "mean_basin_volumes_Å3": {"Mn": 9.7, "W": 8.9, "O": 12.7}}, "structure": {"cell": {"a": 4.824, "b": 5.771, "c": 5, "beta": 91.1}, "sites": [["Mn", "2e", 0, 0.1816, 0.25], ["W", "2f", 0.5, 0.6799, 0.25], ["O", "4g", 0.2483, 0.1263, 0.6048], ["O", "4g", 0.2898, 0.3969, 0.0578]], "relaxed_in": "r²SCAN+U (U = 1.7 eV on Mn and 3 eV on W)", "starting_structure": "a measured one from the Crystallography Open Database"}, "ground_state": {"method": "r²SCAN+U", "program": "our DFT code", "energy_above_hull_meV_per_atom": 0, "magnetic_order": "antiferromagnetic"}, "notes_on_the_results": {"notes": ["The remaining notes are on the crystal's structure and ground state.", "One compound that might be among its lowest competing phases, W₂₅O₇₃ (from the Materials Project, space group P2/c, with 196 atoms in its primitive cell), went uncalculated, so the energy above the hull may be too low."]}, "run_times": {"this_property": ["Our DFT code, r²SCAN+U single point with Bader charges (24 atoms, 150 k-points, spin-polarised): 60 s on 16 vCPUs (AMD EPYC)."]}}